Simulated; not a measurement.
{"formula": "CsZn2CrBr8", "space_group": "R-3", "property": "electric field gradients and quadrupole couplings", "method": {"name": "r²SCAN+U+rVV10 (U = 1 eV on Cr)", "program": "dft", "known_error": "In our tests on 74 crystals, none a known magnet or with a U, 83 quadrupole couplings lay typically 10% from the measured ones, but small ones can be far off, and in four salts with nearly degenerate d orbitals Fe's Mössbauer splittings were mostly 1.6 to 3 times too large."}, "notes": ["The gradients are for atoms at rest. Vzz is the tensor's principal value of largest size. A coupling is the size of eQVzz/h, for the isotope's tabulated quadrupole moment Q (Stone, IAEA, INDC(NDS)-0833, 2021). A site's number counts its element's sites in the structure's order.", "The gradients are those of the magnetic state, whose order, uneven filling of the orbitals or slight distortion can give a site a gradient or an asymmetry that the structure's symmetry forbids. Where it makes a site's atoms differ, the largest is given. An NQR line leaves out the hyperfine field of that order, which would split it.", "The remaining notes are on the crystal's structure and ground state.", "In our tests on five chlorides and bromides, the gap in r²SCAN with a U was up to 1.5 eV too narrow.", "r²SCAN+U+rVV10 can choose the wrong magnetic order, or give one to a crystal that really has none."], "caution": "Some of these results are doubtful; see the notes after them.", "structure": {"cell": {"a": 6.521, "c": 28.452}, "sites": [["Cs", "3a", 0, 0, 0], ["Zn", "6c", 0, 0, 0.2433], ["Cr", "3b", 0, 0, 0.5], ["Br", "6c", 0, 0, 0.3254], ["Br", "18f", 0.008, 0.3624, 0.2181]], "relaxed_in": "r²SCAN+U+rVV10 (U = 1 eV on Cr)", "starting_structure": "a calculated one from the Alexandria database"}, "values": {"sites": {"Cs": {"Vzz_1e21_V_per_m2": 6.87, "asymmetry": 0.0, "isotope": "133Cs", "quadrupole_coupling_size_MHz": 0.57, "highest_NQR_line_MHz": 0.122}, "Zn": {"Vzz_1e21_V_per_m2": -3.48, "asymmetry": 0.0, "isotope": "67Zn", "quadrupole_coupling_size_MHz": 10.3, "highest_NQR_line_MHz": 3.08}, "Cr": {"Vzz_1e21_V_per_m2": -0.22, "asymmetry": 0.0, "isotope": "53Cr", "quadrupole_coupling_size_MHz": 0.785, "highest_NQR_line_MHz": 0.393}, "Br1": {"Vzz_1e21_V_per_m2": 29.0, "asymmetry": 0.0, "Vzz_axis": "along c (towards a neighbouring Zn)", "isotope": "79Br", "quadrupole_coupling_size_MHz": 217, "highest_NQR_line_MHz": 108}, "Br2": {"Vzz_1e21_V_per_m2": 29.1, "asymmetry": 0.91, "Vzz_axis": "at 35° to its shortest bond (to Zn)", "isotope": "79Br", "quadrupole_coupling_size_MHz": 217, "highest_NQR_line_MHz": 123}}}, "ground_state": {"method": "r²SCAN+U+rVV10", "program": "dft", "energy_above_hull_meV_per_atom": 49, "magnetic_order": "ferromagnetic", "kind_of_order_is_decided_in_this_method": false}, "notes_on_the_results": {"notes": ["By Löwdin's projections, Br1's p orbital along the axis of Vzz holds 1.73 electrons, and the two across it 1.90 each on average; Br2's p orbital along the axis of Vzz holds 1.68 electrons, and the two across it 1.89 each on average. These counts move charge from anions to cations, so they compare only between sites with like neighbours, and to about 0.03 electron. In our tests such counts followed large changes of a gradient, but not always those of about 10%.", "Where the asymmetry is near 1, Vzz's sign and axis say little.", "The remaining notes are on the crystal's structure and ground state.", "The crystal's relaxation moved far from the starting structure.", "The magnetic order is undecided, since the lowest states are too close to rank with confidence."]}, "run_times": {"this_property": ["r²SCAN+U+rVV10 single point with electric field gradients (12 atoms, 196 k-points, spin-polarised): 59 s on 16 vCPUs (Intel Xeon).", "r²SCAN+U+rVV10 single point (12 atoms, 196 k-points, spin-polarised): 2.1 min on 16 vCPUs (Intel Xeon).", "Together these used 50 vCPU-minutes."]}}